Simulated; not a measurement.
{"formula": "Cs2PrBiS4", "space_group": "P2/m", "property": "refractive index and optical absorption", "method": {"name": "r²SCAN+rVV10 by independent particles, moved to HSE06's gap, without excitons, local fields, phonons or spin–orbit coupling", "program": "Our DFT code (and our DFT code for the ground state's spin–orbit coupling)", "known_error": "We have no test with 4f electrons held in the core, and in our tests on 54 other crystals with direct gaps over 1.2 eV, it missed the refractive index measured below the gap by 3% on average."}, "notes": ["If p, d or f levels of Bi form a band edge, spin–orbit coupling mixes them, which can shrink the spread between polarisations. The 4f electrons of Pr are held in the core, so every transition from or to them is missing, and the real crystal can absorb light below these onsets.", "The onsets share the error of HSE06's gap. In our tests on 56 compounds of Tl, Pb or Bi, HSE06 without spin–orbit coupling missed the measured gap by 0.5 eV on average, and was usually too wide.", "Coordinates of k are in the reciprocal axes of the conventional cell.", "The remaining notes are on the crystal's structure and ground state.", "Pr is calculated as trivalent, with its 4f electrons held in the core, so their moment and levels are left out. Its PAW file is pslibrary's, regenerated with an added f projector that was set by agreement with VASP.", "Without spin–orbit coupling, the gap in r²SCAN+rVV10 of a compound of Pb, Bi or Po can be far wider than the real one, as it is in PbTe and Bi₂Te₃.", "With spin–orbit coupling a gap in r²SCAN+rVV10 is usually too narrow, so it needn't be nearer the real one than the gap without."], "structure": {"cell": {"a": 7.287, "b": 4.201, "c": 8.4, "beta": 106.74}, "sites": [["Cs", "1a", 0, 0, 0], ["Cs", "1e", 0.5, 0.5, 0], ["Pr", "1f", 0, 0.5, 0.5], ["Bi", "1g", 0.5, 0, 0.5], ["S", "2m", 0.2326, 0, 0.6906], ["S", "2n", 0.2718, 0.5, 0.3092]], "relaxed_in": "r²SCAN+rVV10", "starting_structure": "a calculated one from the Alexandria database"}, "values": {"refractive_index_at_long_wavelengths": 2.44, "electronic_permittivity": 5.96, "refractive_index_at_589_nm": 2.63, "refractive_index_at_589_nm_by_polarisation": {"nearly perpendicular to the ab plane": 2.49, "at 4° from a": 2.68, "along b": 2.72}, "birefringence_at_long_wavelengths": 0.157, "birefringence_at_589_nm": 0.226, "abbe_number": 9.5, "onset_of_direct_absorption_at_1_per_μm_eV": 3.05, "onset_above_band_gap_eV": 0.45, "onset_of_direct_absorption_at_10_per_μm_eV": 3.48, "direct_absorption_at_589_nm_per_μm": 0, "efficiency_of_an_ideal_solar_cell_0.5_μm_thick_by_direct_absorption_percent": 3.6}, "ground_state": {"method": "r²SCAN+rVV10", "program": "Our DFT code, and our DFT code for spin–orbit coupling", "energy_above_hull_meV_per_atom": 0, "magnetic_order_without_4f_moments": "none"}, "notes_on_the_results": {"notes": ["Every transition is moved up by 0.39 eV, which makes the least direct gap 2.93 eV, as in HSE06. The band gap in HSE06 is 2.60 eV, and without phonons nothing is absorbed between the two.", "The transition across r²SCAN+rVV10's least direct gap, at the zone-boundary point k = (0.5, 0, 0), is allowed: its Kane energy 2|p|²/m is 1.28 eV, as a mean over polarisations.", "Some polarisation reaches 1 per μm at 2.95 eV, and at 3.44 eV all of them do, a spread of 0.49 eV. The first polarisation lies at 28° from a and the last at 27° from c, 74° apart.", "Up to 10 eV, the mean ε₂, smoothed by 0.1 eV, has peaks of 10 at 4.2 eV, 11 at 5.1 eV and 5.4 at 6.6 eV.", "The mean indices, the absorption, its onsets and the efficiency are from n and k averaged over the three principal polarisations, whose permittivities are the eigenvalues of the complex tensor. The electronic permittivity is the mean of those eigenvalues in the static limit, and so needn't be the mean index squared.", "Sunlight (AM1.5G) offers 5.0 mA/cm² above the band gap of 2.60 eV, of which a film 500 nm thick on a mirror, with no reflection at its front, absorbs 1.7 by direct transitions. With only the radiative loss of a perfect absorber with that gap, a film's efficiency would be 3.6%. With so indirect a gap a real film also absorbs with a phonon's help, as silicon does, and could be far more efficient.", "Spin–orbit coupling, which is left out, narrows the least direct gap by an estimated 0.54 eV, and may move the onsets by as much. The Abbe number would be lower, with the edge so near to blue light. A solar cell's efficiency could be far from this one. That estimate is from r²SCAN's gaps with and without the coupling, in our DFT code.", "The remaining notes are on the crystal's structure and ground state.", "The earlier builds can't add it with PAW files that hold 4f electrons in the core. The two runs' gaps are 1.77 eV with the coupling and 2.25 eV without it, and the gap that is given adds that change to the ground state's own."]}, "run_times": {"this_property": ["Our DFT code, HSE06 single point with band energies (8 atoms, 48 k-points, bands at 6 k-points): 1.8 min on 16 vCPUs (Intel Xeon).", "Our DFT code, r²SCAN+rVV10 single point with independent-particle optics (8 atoms, 72 k-points, 36-point k-mesh for the optics, 83 bands, k·p interpolation between the k-points): 59 s on 4 vCPUs (Intel Xeon).", "Our DFT code, r²SCAN+rVV10 single point with independent-particle optics (8 atoms, 72 k-points, 1 k-point for the optics, 24 empty bands): 32 s on 4 vCPUs (Intel Xeon).", "Together these used 35 vCPU-minutes."]}}